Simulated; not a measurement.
{"formula": "GdSCl", "space_group": "P2_1/c", "property": "orbital make-up of the electronic states", "method": {"name": "r²SCAN+rVV10, with Löwdin's projections of the states", "program": "our DFT code", "known_error": "In our tests on 61 crystals, our DFT code and VASP agreed within 0.05 eV on a centre and 1 point on a share nine times in ten, but another choice of orbitals often changes a share by 10 to 60% of itself, and typically moves a centre by 0.1 eV, or by 0.3 for an early metal's d and 0.7 for a metal's p."}, "notes": ["Our DFT code projects the states on free atoms' orbitals, made orthogonal by Löwdin's method, and our own script averages over energy, so counts and shares are approximate.", "A shell's centre is the mean energy of the middle 80% of its filled states, over all its element's atoms, and its marks are the means around their 10% and 90% points. Its count includes its share of the bonds, so a formally empty shell has one too.", "r²SCAN puts Gd's filled 4f states about 3 eV too high, and its empty ones too low.", "Energies are from the valence-band top, and states are counted down to −12 eV, or −17 for Gd 5d, S 3p and Cl 3p. A shell may have gaps between its marks, so its centre is a mean and needn't be a level. Weight in a distant band can pull a mark far out, and the centre too.", "The shares of the highest filled and the lowest empty state are means over any states that are degenerate with them. Those within 0.3 eV can differ, since a flatter band nearby can outweigh that state.", "The rest of the states lies in shells that aren't named, such as most elements' outer s, or in no orbital, as between the atoms. Most metals' empty p shells aren't projected on, so their neighbours' counts and shares take in part of that weight.", "The d shell of Gd is wide enough to take in part of the neighbours' states, so its weight in the filled states can be too high.", "These states are calculated without spin–orbit coupling, which would split Gd 4f.", "The remaining notes are on the crystal's structure and ground state.", "The gap in r²SCAN+rVV10 is typically 20 to 30% too narrow, by our tests.", "r²SCAN+rVV10 can choose the wrong magnetic order, or give one to a crystal that really has none."], "caution": "The crystal's structure or ground state is in some doubt; see the notes after the results.", "structure": {"cell": {"a": 6.649, "b": 6.739, "c": 6.817, "beta": 100.59}, "sites": [["Gd", "4e", 0.1891, 0.0442, 0.2929], ["S", "4e", 0.0647, 0.7419, 0.5115], ["Cl", "4e", 0.4334, 0.1562, 0.6709]], "relaxed_in": "r²SCAN+rVV10", "starting_structure": "a calculated one from the Open Quantum Materials Database"}, "values": {"filled_shells": {"Gd 5d": {"electrons_per_atom": 1.7, "centre_eV": null, "lower_mark_eV": null, "upper_mark_eV": -0.9}, "Gd 4f": {"electrons_per_atom": 7.1, "centre_eV": -4.15, "lower_mark_eV": -4.2, "upper_mark_eV": -3.9}, "S 3p": {"electrons_per_atom": 4.7, "centre_eV": -1.56, "lower_mark_eV": -3.2, "upper_mark_eV": -0.4}, "Cl 3p": {"electrons_per_atom": 5.4, "centre_eV": -3.13, "lower_mark_eV": -4.3, "upper_mark_eV": -1.8}}, "shares_within_0.3_eV_of_the_valence_band_top_percent": {"S 3p": 83, "Gd 5d": 9, "Gd 4f": 3, "Cl 3p": 3, "the rest": 2}, "shares_within_0.3_eV_of_the_conduction_band_bottom_percent": {"Gd 4f": 94, "Gd 5d": 3, "the rest": 1}, "shares_of_the_highest_filled_state_percent": {"S 3p": 84, "Gd 5d": 9, "Gd 4f": 3, "Cl 3p": 2, "the rest": 2}, "shares_of_the_lowest_empty_state_percent": {"Gd 4f": 78, "Gd 5d": 17, "Cl 3p": 1, "S 3p": 1, "the rest": 3}}, "ground_state": {"method": "r²SCAN+rVV10", "program": "our DFT code", "energy_above_hull_meV_per_atom": 1, "magnetic_order": "antiferromagnetic", "kind_of_order_is_decided_in_this_method": false}, "notes_on_the_results": {"notes": ["Part of Gd 5d lies far down, among the s bands, which pull its lower mark down to −12.3 eV, and can pull its centre too, which comes out at −3.62 eV, so neither is given as a value.", "The remaining notes are on the crystal's structure and ground state.", "The magnetic order is undecided, since the lowest states are too close to rank with confidence.", "The gap depends on the order: in r²SCAN+rVV10 and on the same k-points, another state, with a net moment of 3.5 μB per formula unit, has a gap that is 0.06 eV narrower."]}, "run_times": {"this_property": ["Our DFT code, r²SCAN+rVV10 single point with density of states (12 atoms, 4×4×4 k-mesh, 9×9×9 k-mesh for the density of states, spin-polarised): 3.1 min on 16 vCPUs (Intel Xeon)."]}}